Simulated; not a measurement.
{"formula": "CrPd5Cu4", "space_group": "P4/mmm", "property": "orbital make-up of the electronic states", "method": {"name": "r²SCAN, with Löwdin's projections of the states", "program": "our DFT code", "known_error": "In our tests on 61 crystals, our DFT code and VASP agreed within 0.05 eV on a centre and 1 point on a share nine times in ten, but another choice of orbitals often changes a share by 10 to 60% of itself, and typically moves a centre by 0.1 eV, or by 0.3 for an early metal's d and 0.7 for a metal's p."}, "notes": ["Our DFT code projects the states on free atoms' orbitals, made orthogonal by Löwdin's method, and our own script averages over energy, so counts and shares are approximate.", "A shell's centre is the mean energy of the middle 80% of its filled states, over all its element's atoms, and its marks are the means around their 10% and 90% points. Its count includes its share of the bonds, so a formally empty shell has one too.", "Energies are from the Fermi level, and states are counted down to −12 eV, or −17 for Cr 3d. A shell may have gaps between its marks, so its centre is a mean and needn't be a level. Weight in a distant band can pull a mark far out, and the centre too.", "Densities of states are of both spins, and are converged to about 5%, except beside narrow peaks and in dips. Those at the Fermi level are averaged over about 0.1 eV, so beside a steep edge they take in its tail.", "The rest of the states lies in shells that aren't named, such as most elements' outer s, or in no orbital, as between the atoms. Most metals' empty p shells aren't projected on, so their neighbours' counts and shares take in part of that weight.", "The remaining notes are on the crystal's structure and ground state.", "r²SCAN puts the magnetic metals Cr, Fe and Co too low in energy beside many of their compounds, so one that has been made can seem unstable, most of all where that element is among its competing phases.", "r²SCAN can give a metal moments that are too large, or that the real one lacks, and can choose the wrong order."], "caution": "The crystal's structure or ground state is in some doubt; see the notes after the results.", "structure": {"cell": {"a": 2.983, "c": 15.196}, "sites": [["Cr", "1a", 0, 0, 0], ["Pd", "1d", 0.5, 0.5, 0.5], ["Pd", "2h", 0.5, 0.5, 0.1076], ["Pd", "2h", 0.5, 0.5, 0.3042], ["Cu", "2g", 0, 0, 0.2076], ["Cu", "2g", 0, 0, 0.4023]], "relaxed_in": "r²SCAN", "starting_structure": "a calculated one from the Alexandria database"}, "values": {"filled_shells": {"Cr 3d": {"electrons_per_atom": 4.8, "centre_eV": -1.75, "lower_mark_eV": -4.2, "upper_mark_eV": -0.3}, "Pd 4d": {"electrons_per_atom": 9.5, "centre_eV": -2.7, "lower_mark_eV": -4.6, "upper_mark_eV": -0.7}, "Cu 3d": {"electrons_per_atom": 9.8, "centre_eV": -2.04, "lower_mark_eV": -3.8, "upper_mark_eV": -0.8}}, "states_at_the_fermi_level_per_eV_per_atom": 0.41, "mean_states_per_eV_per_atom_in_ranges_from_the_fermi_level": {"−1.5 to 0 eV": 2.18, "−0.3 to 0 eV": 0.77, "0 to 0.3 eV": 0.37, "0 to 1.5 eV": 0.29}, "shares_at_the_fermi_level_percent": {"Pd 4d": 37, "Cr 3d": 30, "Cu 3d": 16, "the rest": 17}, "states_at_the_fermi_level_per_eV_per_atom_of_its_element": {"Cr 3d": 1.25, "Pd 4d": 0.3, "Cu 3d": 0.17}}, "ground_state": {"method": "r²SCAN", "program": "our DFT code", "energy_above_hull_meV_per_atom": 1, "magnetic_order": "antiferromagnetic"}, "notes_on_the_results": {"notes": ["Within 1.5 eV of the Fermi level the density of states, per eV and atom and averaged over about 0.1 eV, is highest (3.83) at −1.35 eV. It stays above half of that from −1.73 to −0.88 eV, which reaches beyond those 1.5 eV. Within 1.5 eV of the Fermi level it is lowest (0.17) at +0.65 eV.", "The remaining notes are on the crystal's structure and ground state.", "The crystal's relaxation moved far from the starting structure."]}, "run_times": {"this_property": ["Our DFT code, r²SCAN single point with density of states (20 atoms, 243 k-points, 1,280-point k-mesh for the density of states, spin-polarised): 53 s on 16 vCPUs (AMD EPYC)."]}}